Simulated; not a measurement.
{"formula": "C10H19NO", "space_group": "P2_1", "property": "orbital make-up of the electronic states", "method": {"name": "r²SCAN+rVV10, with Löwdin's projections of the states", "program": "our DFT code", "known_error": "In our tests on 61 crystals, our DFT code and VASP agreed within 0.05 eV on a centre and 1 point on a share nine times in ten, but another choice of orbitals often changes a share by 10 to 60% of itself, and typically moves a centre by 0.1 eV, or by 0.3 for an early metal's d and 0.7 for a metal's p."}, "notes": ["Our DFT code projects the states on free atoms' orbitals, made orthogonal by Löwdin's method, and our own script averages over energy, so counts and shares are approximate.", "A shell's centre is the mean energy of the middle 80% of its filled states, over all its element's atoms, and its marks are the means around their 10% and 90% points. Its count includes its share of the bonds, so a formally empty shell has one too.", "What a shell has below the lowest energy that is counted, as in the 2s bands of N, O and F, is left out, so its count can be short.", "Energies are from the valence-band top, and states are counted down to −12 eV. A shell may have gaps between its marks, so its centre is a mean and needn't be a level. Weight in a distant band can pull a mark far out, and the centre too.", "The shares of the highest filled and the lowest empty state are means over any states that are degenerate with them. Those within 0.3 eV can differ, since a flatter band nearby can outweigh that state.", "The rest of the states lies in shells that aren't named, such as most elements' outer s, or in no orbital, as between the atoms.", "The remaining notes are on the crystal's structure and ground state.", "In a crystal of molecules, the gap in r²SCAN+rVV10 was typically 35 to 45% narrower than by G₀W₀ in our tests."], "values": {"filled_shells": {"C 2p": {"electrons_per_atom": 3.0, "centre_eV": -4.11, "lower_mark_eV": -8.2, "upper_mark_eV": -1.7}, "H 1s": {"electrons_per_atom": 0.7, "centre_eV": -4.6, "lower_mark_eV": -9.9, "upper_mark_eV": -1.8}, "O 2p": {"electrons_per_atom": 4.7, "centre_eV": -2.43, "lower_mark_eV": -6.2, "upper_mark_eV": -0.1}, "N 2p": {"electrons_per_atom": 3.8, "centre_eV": -4.75, "lower_mark_eV": -9.8, "upper_mark_eV": -0.3}}, "shares_within_0.3_eV_of_the_valence_band_top_percent": {"O 2p": 59, "C 2p": 18, "N 2p": 14, "H 1s": 5, "the rest": 3}, "shares_within_0.3_eV_of_the_conduction_band_bottom_percent": {"C 2p": 48, "O 2p": 16, "N 2p": 11, "H 1s": 11, "the rest": 14}, "shares_of_the_highest_filled_state_percent": {"O 2p": 62, "C 2p": 18, "N 2p": 13, "H 1s": 5, "the rest": 2}, "shares_of_the_lowest_empty_state_percent": {"C 2p": 45, "O 2p": 14, "H 1s": 12, "N 2p": 10, "the rest": 19}}, "structure": {"cell": {"a": 5.01, "b": 8.633, "c": 10.852, "beta": 98.52}, "sites": [["C", "2a", 0.0208, 0, 0.2575], ["C", "2a", 0.101, 0.8017, 0.4458], ["C", "2a", 0.1275, 0.5552, 0.314], ["C", "2a", 0.1685, 0.0134, 0.1438], ["C", "2a", 0.19, 0.8617, 0.0704], ["C", "2a", 0.2008, 0.9425, 0.3772], ["C", "2a", 0.2448, 0.6477, 0.4294], ["C", "2a", 0.2873, 0.7326, 0.1605], ["C", "2a", 0.2897, 0.4098, 0.2963], ["C", "2a", 0.3732, 0.8806, 0.9717], ["H", "2a", 0.0143, 0.3321, 0.9744], ["H", "2a", 0.0781, 0.0214, 0.6745], ["H", "2a", 0.059, 0.6145, 0.7243], ["H", "2a", 0.1036, 0.1897, 0.8239], ["H", "2a", 0.1173, 0.287, 0.5819], ["H", "2a", 0.0663, 0.0975, 0.0774], ["H", "2a", 0.156, 0.4251, 0.7648], ["H", "2a", 0.1305, 0.8271, 0.5456], ["H", "2a", 0.1965, 0.3449, 0.2147], ["H", "2a", 0.2296, 0.0394, 0.4426], ["H", "2a", 0.2354, 0.5733, 0.5103], ["H", "2a", 0.2991, 0.9717, 0.906], ["H", "2a", 0.2994, 0.3348, 0.3779], ["H", "2a", 0.3882, 0.7731, 0.92], ["H", "2a", 0.3727, 0.0584, 0.1735], ["H", "2a", 0.4029, 0.9165, 0.3558], ["H", "2a", 0.459, 0.6697, 0.4266], ["H", "2a", 0.4236, 0.4129, 0.985], ["H", "2a", 0.4945, 0.44, 0.2829], ["O", "2a", 0.4698, 0.2082, 0.804], ["N", "2a", 0.0893, 0.6533, 0.2028]], "relaxed_in": "r²SCAN+rVV10", "starting_structure": "a measured one from the Crystallography Open Database"}, "ground_state": {"method": "r²SCAN+rVV10", "program": "our DFT code", "energy_above_hull_meV_per_atom": 74, "magnetic_order": "none"}, "notes_on_the_results": {"notes": ["The remaining notes are on the crystal's structure and ground state.", "Its volume ends 9% smaller than in the measured structure from which it began. The calculation leaves out thermal and zero-point expansion."]}, "run_times": {"this_property": ["Our DFT code, r²SCAN+rVV10 single point with density of states (62 atoms, 45 k-points, 462-point k-mesh for the density of states): 2.6 min on 16 vCPUs (Intel Xeon)."]}}